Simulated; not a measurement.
{"formula": "LaBi2O4I", "space_group": "P4/mmm", "property": "Bader charges", "method": {"name": "r²SCAN, with Bader's analysis of the density", "program": "our DFT code", "known_error": "In our tests on over 100 crystals, our DFT code's and VASP's mean charges of an element differed by 0.01 e in the median, and by about 0.3 e at most, in perchlorates, where our DFT code's match a calculation with all the electrons."}, "notes": ["A Bader charge is not an oxidation state: in a salt it's usually smaller, and in an alloy it also counts how the atoms share the space.", "Our own script averages the atoms' charges, and gives any maximum of the density on a bond between two like atoms of a non-metal or metalloid to those atoms.", "The values leave out spin–orbit coupling.", "The remaining notes are on the crystal's structure and ground state.", "The gap in r²SCAN is typically 20 to 30% too narrow, by our tests.", "With spin–orbit coupling a gap in r²SCAN is usually too narrow, so it needn't be nearer the real one than the gap without."], "structure": {"cell": {"a": 4.008, "c": 9.791}, "sites": [["La", "1a", 0, 0, 0], ["Bi", "2h", 0.5, 0.5, 0.2607], ["O", "4i", 0, 0.5, 0.1539], ["I", "1b", 0, 0, 0.5]], "relaxed_in": "r²SCAN", "starting_structure": "a measured one from the Crystallography Open Database"}, "values": {"mean_charges_e": {"La": 2.19, "Bi": 1.83, "O": -1.3, "I": -0.65}, "mean_basin_volumes_Å3": {"La": 17.6, "Bi": 21.0, "O": 14.1, "I": 41.5}}, "ground_state": {"method": "r²SCAN", "program": "our DFT code", "energy_above_hull_meV_per_atom": 0, "magnetic_order": "none"}, "run_times": {"this_property": ["Our DFT code, r²SCAN single point with Bader charges (8 atoms, 256 k-points): 10 s on 4 vCPUs (AMD EPYC)."]}}